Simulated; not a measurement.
{"formula": "CaFe2Si2", "space_group": "I4/mmm", "property": "surface energy and work function", "of": {"face": "(1 0 3)", "termination": "Fe, with Si at 0.27 Å beneath it as cut"}, "method": {"name": "r²SCAN on a slab", "program": "dft", "known_error": "In our r²SCAN tests on four faces of Fe and Ni, work functions were 0.25 to 1.0 eV too low, and Fe's mean surface energy matched measurement; other magnets' are untested."}, "notes": ["The slab was started in the crystal's magnetic order, and no other was tried at the face.", "The surface stress is rough: in our test on one face of a metal, it went from 0.8 to 1.9 N/m with the mesh and the thickness.", "The moments are sizes, for each element's outermost atoms, however deep those lie. Each is within a sphere whose radius is about 0.4 of its atom's shortest bond, so a change in that bond at the face changes the value by that alone.", "The slab is bare and stoichiometric. A learned potential (PET-OMat) chose its cut and starting positions, from which r²SCAN relaxed it. A reconstruction may have been missed, and no other thickness was tried.", "The remaining notes are on the crystal's structure and ground state.", "r²SCAN puts the magnetic metals Cr, Fe and Co too low in energy beside many of their compounds, so one that has been made can seem unstable, most of all where that element is among its competing phases.", "r²SCAN can give a metal moments that are too large, or that the real one lacks, and can choose the wrong order."], "caution": "The crystal's structure or ground state is in some doubt; see the notes after the results.", "values": {"surface_energy_J_per_m2": 1.33, "work_function_eV": 3.77, "tensile_surface_stress_averaged_over_directions_N_per_m": -0.2, "outer_atoms_move_out_from_slab_middle_A": {"Fe": -0.25}, "moment_within_spheres_of_topmost_atoms_μB": {"Fe": 2.57}, "their_moment_within_spheres_in_the_crystal_μB": {"Fe": 2.35}}, "structure": {"cell": {"a": 3.896, "c": 10.415}, "sites": [["Ca", "2a", 0, 0, 0], ["Fe", "4d", 0, 0.5, 0.25], ["Si", "4e", 0, 0, 0.3796]], "relaxed_in": "r²SCAN", "starting_structure": "a calculated one from the Materials Project", "slab": {"atoms": 30, "thickness_A": 15.4, "surface_cell": {"a": 3.88, "b": 8.17, "gamma": 103.7}}}, "ground_state": {"method": "r²SCAN", "program": "dft", "energy_above_hull_meV_per_atom": 33, "magnetic_order": "antiferromagnetic"}, "notes_on_the_results": {"notes": ["The cut breaks 19.5 Ca–Fe (3.17 to 3.24 Å), 13.0 Ca–Si (3.04 Å), 6.5 Fe–Fe (2.87 Å), 6.5 Fe–Si (2.37 Å) and 3.2 Si–Si (2.51 Å) bonds per nm², for the two new faces together.", "The remaining notes are on the crystal's structure and ground state.", "In its magnetic order, a distortion strains the crystal by up to 1.4% and shifts atoms by up to 0.08 Å, which is averaged out in the structure that is given."]}, "run_times": {"this_property": ["The learned potential PET-OMat, first guess at the structure, which DFT may not use (10 atoms): 14 s on 4 vCPUs (AMD EPYC).", "The learned potential PET-OMat, screening and relaxations of candidate slabs, 4 runs: from 62 s (at most 96 atoms, 1 face) to 3.1 min (at most 96 atoms, 12 faces) on 16 vCPUs, summing to 6.8 min.", "r²SCAN relaxation in a fixed cell, 5 runs (spin-polarised, cell with vacuum): from 46 s to 5.5 min (both of those: 30 atoms, 50 k-points, 6 steps) on 16 vCPUs, summing to 13 min.", "r²SCAN single point, 10 runs (spin-polarised): from 26 s (10 atoms, 1,274 k-points) to 6.3 min (30 atoms, 98 k-points, cell with vacuum) on 16 vCPUs, summing to 29 min.", "Together these used 13 vCPU-hours.", "These runs were for 5 cuts of its faces together."]}}